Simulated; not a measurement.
{"formula": "Rb2K3PuO6", "space_group": "C2/m", "property": "magnetic ordering temperature, exchange couplings and magnons", "method": {"name": "r²SCAN+U (U = 1 eV on Pu) fit to collinear orders' energies, with a classical Monte Carlo", "program": "The DFT code and UppASD 6.0.2", "known_error": "Our tests had too few crystals with such spins to give its error."}, "notes": ["These values belong to the calculated collinear order, which may well not be the real one, and another order would have others.", "The couplings are from the energies of collinear orders, with the relaxed crystal held. 10 runs were made, in cells of up to 24 atoms. The k-meshes have 18 to 24 points.", "The Curie–Weiss temperature is much rougher than an ordering temperature, and can have the wrong sign where couplings compete.", "With the same couplings, quantum spins S would have mean-field and Curie–Weiss temperatures (S + 1)/S times as large as these classical ones.", "With a U the couplings and magnons may still be too strong. Classical spins order too low, which can hide that in the temperature.", "The remaining notes are on the crystal's structure and ground state.", "With spin–orbit coupling a gap in r²SCAN+U is usually too narrow, so it needn't be nearer the real one than the gap without.", "r²SCAN+U can choose the wrong magnetic order, or give one to a crystal that really has none."], "caution": "Some of these results are doubtful; see the notes after them.", "values": {"curie_temperature_K": null}, "structure": {"cell": {"a": 6.743, "b": 11.562, "c": 6.342, "beta": 111.77}, "sites": [["Rb", "4g", 0, 0.1668, 0], ["K", "2c", 0, 0, 0.5], ["K", "4h", 0, 0.3376, 0.5], ["Pu", "2b", 0, 0.5, 0], ["O", "4i", 0.322, 0, 0.1924], ["O", "8j", 0.1902, 0.3764, 0.2049]], "relaxed_in": "r²SCAN+U (U = 1 eV on Pu)", "starting_structure": "a calculated one from the Alexandria database"}, "ground_state": {"method": "r²SCAN+U", "program": "dft", "energy_above_hull_meV_per_atom": 11, "magnetic_order": "ferromagnetic", "kind_of_order_is_decided_in_this_method": false}, "notes_on_the_results": {"notes": ["Because of the f moments of Pu, none of the figures below is given as a value.", "They are fitted to E = −Σ J e·e over pairs of unit vectors, so a positive J favours parallel spins. There are 5 couplings, out to 8.3 Å, which take in those of longer bonds. They have as many terms as there are energies, so nothing tests the fit. The spins are Pu 1.0 μB, as their shares of the net moment when all are parallel. Spin–orbit coupling is left out, and the functional describes the f moments of Pu badly, so what follows may be far from the truth. One of the orders lies 0.07 meV per spin below the calculated order.", "The chief couplings in meV, each with the first atom's number of such neighbours: Pu–Pu +0.02 (2 at 6.34 Å), 0.00 (4 at 6.69 Å), 0.00 (2 at 6.74 Å), −0.03 (2 at 7.35 Å), −0.01 (4 at 8.32 Å).", "All of one atom's couplings add up to: Pu −0.04 meV.", "Cooled in UppASD, the model ends in a spiral with a period of about 13 Å, 0.08 meV per spin below this order. In that state the Pu–Pu pairs at 7.35 Å that are parallel in this order have a mean cosine of −0.97, and the Pu–Pu pairs at 8.32 Å that are parallel in this order have a mean cosine of −0.56.", "In a classical Monte Carlo (UppASD) the cooled state orders at 0.25 K, against 0.44 K in mean field. That state isn't the collinear order that was calculated. The Curie–Weiss temperature is −0.17 K for these classical spins.", "The remaining notes are on the crystal's structure and ground state.", "The ground state's moments on plutonium are the spins alone, without the orbital moments that spin–orbit coupling brings. The real moments on plutonium, and their order, may be quite different, or they may vanish.", "The magnetic order is undecided, since the lowest states are too close to rank with confidence."]}, "run_times": {"this_property": ["r²SCAN+U single point, 8 runs (24 atoms, spin-polarised): from 21 s (24 k-points) to 40 s (18 k-points) on 16 vCPUs (Intel Xeon), summing to 3.9 min.", "r²SCAN+U single point, 2 runs (24 atoms, 18 k-points, spin-polarised): 78 to 96 s each on 4 vCPUs (Intel Xeon).", "UppASD, classical Heisenberg Monte Carlo temperature scan with the model's ground state (1 spin and 7 couplings per cell, supercells of some thousands of spins): 26 s on 16 vCPUs (Intel Xeon).", "Together these used 81 vCPU-minutes."]}}